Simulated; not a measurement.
{"formula": "Sr2CaWO6", "space_group": "P2_1/c", "property": "point defect", "of": {"defect": "Li on Ca's site"}, "method": {"name": "HSE06 supercell at one k-point, with the atoms held where r²SCAN left them after a search in PBEsol, and corrected for its size", "program": "VASP 6.6.1, with our DFT code for the band gap and the permittivities, and pydefect 0.10.1 for the correction", "known_error": "Only two deep acceptors' levels were checked, which were 0.06 and 0.13 eV deeper than measured; it binds localised holes less deeply than our study in r²SCAN, by up to 2 eV in the widest gaps."}, "notes": ["Charges from +1 to −1 were calculated, in a supercell of 80 atoms whose images lie 11.5 Å apart. There, at one mean-value k-point, away from Γ, VASP relaxed nine defect structures with PBEsol, and then, with r²SCAN, the best at each charge that the defect held. A relaxation stops, often at its first step in the second functional, once it is predicted to gain under 4 meV more in the first or 8 meV in the second, and that gain is counted. One that runs out of steps may have up to 50 meV left. The size correction (after Kumagai and Oba) uses a static permittivity of 19 to 21 by axis.", "This Li has no valence electron left to give once the defect's charge is −1, so at +1 the further holes are on the host's atoms. Only the nearest neighbours are listed, so longer bonds may be left out.", "In such a compound of W, HSE06's gap may be too wide as well as too narrow, and the levels' depths err with it.", "The remaining notes are on the crystal's structure and ground state.", "In a wide-gap oxide of Ti, V, Nb, Ta, Mo or W, the gap in r²SCAN is typically 0 to 15% below the measured edge of absorption, by our tests."], "caution": "Some of these results are doubtful; see the notes after them.", "structure": {"cell": {"a": 5.759, "b": 5.876, "c": 10.026, "beta": 125.22}, "sites": [["Sr", "4e", 0.2391, 0.0426, 0.7485], ["Ca", "2a", 0, 0, 0], ["W", "2d", 0.5, 0, 0.5], ["O", "4e", 0.1918, 0.1874, 0.4602], ["O", "4e", 0.2691, 0.7325, 0.4524], ["O", "4e", 0.3557, 0.0271, 0.2733]], "relaxed_in": "r²SCAN", "starting_structure": "a measured one from the Crystallography Open Database"}, "values": {"host_band_gap_eV": 4.63, "stable_charges": [1, -1], "transition_levels": [{"charges": "+1/-1", "above_valence_band_eV": 1.02, "below_conduction_band_eV": 3.61}]}, "ground_state": {"method": "r²SCAN", "program": "our DFT code", "energy_above_hull_meV_per_atom": 0, "magnetic_order": "none"}, "notes_on_the_results": {"notes": ["VASP then ran HSE06 on three of the defect's structures and on the perfect cell, with the atoms held. Those are the states that were stable in r²SCAN or might become so, and the hybrid hasn't tested any other charge. The valence-band top is the perfect cell's highest level, moved by r²SCAN's step from its k-point to the true top, and the gap of 4.6 eV is HSE06's by our DFT code. These values leave out spin–orbit coupling, which narrows the ground state's gap by 0.04 eV.", "As the Fermi level rises through the gap, the defect's charge goes from +1 to −1. (+1/−1) lies 1.02 eV above the valence-band top and 3.61 eV below the conduction-band bottom. It takes more than one electron at once (negative U), and there the charge 0 lies 0.11 eV higher.", "Counting from the valence-band top, the study from r²SCAN's energies, in the same gap, has (+1/0) unsettled at 0.56 eV; (0/−1) at 1.18 eV. That study's energy at a charge of 0 isn't plain r²SCAN's, whose self-interaction tends to spread a carrier. The trapped hole's energy is taken from its orbital, as calculated in the same structure without that carrier.", "At a charge of −1, it has 6 O at 2.23 to 2.31 Å, where Ca had 6 O at 2.30 Å. At a charge of +1, it has 5 O at 2.03 to 2.35 Å, where Ca had 6 O at 2.30 Å (of which 1 O is now 2.50 Å away), and lies 0.3 Å off the site, and 2 O atoms have moved 0.6 to 0.8 Å off their sites, and two O have formed a bond of 1.52 Å.", "With self-interaction taken out, the study in r²SCAN traps a hole 1.18 eV from the valence-band top, at a charge of 0. Methods can differ by half an eV or more on such a carrier, even on one structure."]}, "run_times": {"this_property": ["Our DFT code, r²SCAN single point (20 atoms, 36 k-points): 10 s on 4 vCPUs (Intel Xeon).", "Our DFT code, HSE06 single point with band energies (20 atoms, 24 k-points, bands at 5 k-points): 2.0 min on 16 vCPUs (AMD EPYC).", "Our DFT code, r²SCAN single point with band energies (20 atoms, 64 k-points, bands at 4 k-points): 17 s on 4 vCPUs (AMD EPYC).", "Our DFT code, r²SCAN DFPT Γ-point phonons, permittivity and Born charges with their ground state (20 atoms, 36 k-points, further k-points of its own for the field's response): 57 s on 16 vCPUs (AMD EPYC).", "pydefect, finite-size charge corrections, 17 runs: 2 to 3 s each on 4 vCPUs (AMD EPYC), summing to 45 s.", "Its runs, timed or not, include those on the perfect crystal, and the semilocal search for the defect's structures."]}}